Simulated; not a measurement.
{"formula": "Rh2TeSCl2", "space_group": "Cm", "property": "refractive index and optical absorption", "method": {"name": "r²SCAN+rVV10 by independent particles, moved to HSE06's gap, without excitons, local fields, phonons or spin–orbit coupling", "program": "dft", "known_error": "In our tests on 54 crystals with direct gaps over 1.2 eV, it missed the refractive index measured below the gap by 3% on average, while Abbe numbers were about a quarter too high, and absorption near the edge was often only half the measured."}, "notes": ["Local fields would lower the index and the absorption most for light polarised perpendicular to its layers. In our tests on four layered semiconductors, that index less the one within the layers was 0.2 to 0.6 too high, so a large birefringence may be half the real one, and a small one many times too small or of the wrong sign. If p, d or f levels of Te form a band edge, spin–orbit coupling mixes them, which can brighten a weak or forbidden transition, though not one that parity forbids, and can shrink the spread between polarisations.", "The onsets share the error of HSE06's gap. In our tests on 13 compounds of Ru, Rh or Os without moments, to which it gave under 2.3 eV, HSE06's gap was always wider than the measured one, by 0.35 eV on average.", "Coordinates of k are in the reciprocal axes of the conventional cell."], "caution": "Some of these results are doubtful; see the notes after them.", "structure": {"cell": {"a": 12.639, "b": 3.503, "c": 6.461, "beta": 115.84}, "sites": [["Rh", "2a", 0, 0, 0], ["Rh", "2a", 0.4956, 0, 0.4853], ["Te", "2a", 0.628, 0, 0.2793], ["S", "2a", 0.9048, 0, 0.2349], ["Cl", "2a", 0.1101, 0, 0.7691], ["Cl", "2a", 0.3702, 0, 0.71]], "relaxed_in": "r²SCAN+rVV10", "starting_structure": "a calculated one from the Open Quantum Materials Database"}, "values": {"refractive_index_at_long_wavelengths": 3.0, "electronic_permittivity": 8.98, "refractive_index_at_589_nm": 3.69, "refractive_index_at_589_nm_by_polarisation": {"at 45° from a": 3.27, "along b": 3.73, "at 19° from c": 4.01}, "birefringence_at_long_wavelengths": 0.448, "birefringence_at_589_nm": 0.737, "abbe_number": null, "onset_of_direct_absorption_at_1_per_μm_eV": 2.06, "onset_above_band_gap_eV": 0.25, "onset_of_direct_absorption_at_10_per_μm_eV": 2.44, "direct_absorption_at_589_nm_per_μm": 1.6, "efficiency_of_an_ideal_solar_cell_0.5_μm_thick_by_direct_absorption_percent": 20.7}, "ground_state": {"method": "r²SCAN+rVV10", "program": "dft", "energy_above_hull_meV_per_atom": 34, "magnetic_order": "none"}, "notes_on_the_results": {"notes": ["Every transition is moved up by 0.89 eV, which makes the least direct gap 1.83 eV, as in HSE06. That is also its band gap, to within 0.02 eV.", "The transition across r²SCAN+rVV10's least direct gap, at the zone-boundary point k = (1, 0, −0.5), is weak: its Kane energy 2|p|²/m is 0.02 eV, as a mean over polarisations. The first transition at that point whose mean Kane energy is 1 eV or more lies 1.05 eV higher.", "Some polarisation reaches 1 per μm at 1.92 eV, and at 2.16 eV all of them do, a spread of 0.24 eV. The first polarisation lies along a and the last along b, 90° apart.", "Up to 9 eV, the mean ε₂, smoothed by 0.1 eV, has peaks of 12 at 3.9 eV and 4.4 at 7.9 eV.", "Light of 589 nm lies above the direct gap, so the index there is the real part of a complex one, which we haven't tested and which can change fast with the wavelength. The mean index rises by 0.7047 from 656 to 486 nm, for an Abbe number of 3.8, which doesn't count, since the crystal absorbs at or near those wavelengths.", "Sunlight (AM1.5G) offers 19.4 mA/cm² above the band gap of 1.81 eV, of which a film 500 nm thick on a mirror, with no reflection at its front, absorbs 14.9. With only the radiative loss of a perfect absorber with that gap, a film's efficiency would be 20.7%.", "Spin–orbit coupling, which is left out, narrows the band gap by 0.05 eV, but hardly changes the least direct one.", "The remaining notes are on the crystal's structure and ground state.", "In our tests on compounds of Rh, Ir, Pd, Pt or Au with oxygen or a halogen, so narrow a gap in r²SCAN+rVV10 was typically 45 to 65% narrower than HSE06's, which may itself be too wide."]}, "run_times": {"this_property": ["HSE06 single point with band energies (6 atoms, 135 k-points, bands at 9 k-points): 30 s on 16 vCPUs (Intel Xeon).", "r²SCAN+rVV10 single point with independent-particle optics (6 atoms, 288 k-points, 70 bands, k·p interpolation between the k-points): 97 s on 4 vCPUs (Intel Xeon).", "r²SCAN+rVV10 single point with independent-particle optics (6 atoms, 288 k-points, 1 k-point for the optics, 20 empty bands): 65 s on 4 vCPUs (Intel Xeon).", "Together these used 19 vCPU-minutes."]}}